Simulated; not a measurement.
{"material": "amorphous Ta₇₄Si₂₆", "nominal_atomic_percent": {"Si": 26.0, "Ta": 74.0}, "how_its_cells_were_made": "The learned potential PET-MAD-S 1.6 cooled 6 melts of about 100 atoms (starting temperature 3200 to 3400 K) at 36 to 38 K/ps, with its pressure corrected to DFT's, to 45% of their starting temperature, and then to 300 K in a few ps. VASP, in r²SCAN at one k-point, without spin, then relaxed each glass's atoms and volume at 0 K. So fast a quench leaves more disorder than a real glass has, and the composition may really crystallise or unmix.", "cell": "Number 4 of 6. One cell's values scatter about the glass's.", "atoms_in_the_cell": {"Si": 26, "Ta": 74}, "structure": {"method": "A learned potential's quench, relaxed in r²SCAN by VASP.", "cubic_cell_side_angstrom": 11.976, "positions_angstrom": {"Si": [[10.13, 8.58, 6.51], [6.76, 5.76, 6.17], [7.13, 8.52, 8.66], [4.89, 5.93, 9.4], [4.95, 2.14, 10.95], [10.61, 0.15, 6.48], [5.26, 9.22, 5.53], [9.5, 7.95, 11.49], [1.06, 9.47, 0.48], [5.7, 7.0, 2.18], [2.9, 6.56, 6.59], [9.32, 3.71, 5.14], [11.35, 5.69, 8.91], [0.62, 7.65, 3.77], [10.96, 10.39, 2.98], [11.14, 2.03, 1.86], [10.44, 5.71, 2.37], [7.21, 0.64, 7.3], [1.45, 0.27, 4.72], [8.7, 11.86, 11.95], [2.69, 8.18, 11.41], [8.21, 4.43, 0.07], [1.23, 3.62, 2.83], [3.77, 5.52, 2.38], [11.94, 0.53, 10.24], [3.39, 11.64, 8.63]], "Ta": [[8.52, 1.32, 5.2], [2.71, 8.57, 5.03], [7.57, 3.24, 7.36], [10.52, 10.25, 10.86], [8.95, 9.69, 1.45], [9.97, 2.2, 11.58], [2.53, 6.97, 9.08], [5.12, 1.69, 8.52], [0.36, 7.25, 6.5], [4.57, 1.35, 1.24], [0.21, 10.05, 5.46], [6.12, 4.38, 1.77], [4.9, 6.62, 4.59], [4.83, 8.63, 9.94], [1.31, 4.69, 7.33], [11.45, 10.09, 8.24], [11.88, 11.73, 0.84], [5.59, 8.91, 0.56], [5.08, 11.5, 10.78], [0.78, 2.94, 0.11], [8.99, 3.46, 2.52], [8.67, 10.52, 7.83], [11.05, 2.89, 6.92], [8.23, 5.95, 4.04], [9.65, 5.8, 6.67], [4.55, 4.46, 7.0], [7.63, 8.2, 6.15], [3.28, 10.78, 0.79], [7.32, 5.96, 8.49], [11.26, 8.05, 1.44], [5.72, 10.57, 7.89], [9.58, 7.76, 8.92], [7.55, 9.9, 10.67], [1.59, 10.32, 3.01], [7.38, 0.8, 9.87], [2.19, 5.6, 4.43], [3.44, 11.27, 6.0], [9.18, 4.08, 9.51], [8.28, 6.8, 1.48], [6.33, 4.0, 10.15], [6.69, 3.84, 4.64], [2.53, 1.11, 10.66], [3.39, 3.67, 0.62], [2.76, 7.88, 2.1], [2.7, 2.25, 7.64], [0.1, 3.1, 9.46], [1.86, 1.27, 2.14], [6.55, 11.27, 4.83], [9.3, 10.55, 4.88], [0.96, 0.27, 7.66], [9.1, 0.44, 2.48], [0.06, 7.9, 10.48], [7.21, 8.82, 3.43], [4.04, 0.33, 3.6], [1.37, 5.36, 10.82], [1.03, 5.8, 1.61], [10.63, 5.42, 11.62], [7.22, 2.0, 0.45], [6.6, 1.67, 3.13], [2.49, 9.27, 7.67], [1.66, 10.38, 10.18], [4.2, 6.23, 11.86], [11.51, 4.9, 4.57], [3.28, 3.84, 9.75], [5.31, 1.75, 5.77], [5.07, 7.54, 7.39], [4.53, 9.63, 3.14], [4.02, 3.25, 3.56], [9.84, 1.15, 8.71], [10.0, 7.94, 3.97], [6.44, 11.28, 1.63], [7.18, 6.78, 10.97], [1.79, 2.75, 5.17], [11.24, 1.77, 4.33]]}}, "density": {"method": "The volume that VASP's r²SCAN gave after the learned potential's quench.", "known_error": "Against 31 measured amorphous metals it was 3% high on average, and its root-mean-square error in a change was 9%.", "g_per_cm3": 13.7}, "resistivity": {"method": "Calculated by the Kubo–Greenwood formula, in r²SCAN without spin, by our plane-wave PAW DFT code, at 500 eV on a shifted 3×3×3 mesh. The formula's delta function is broadened to a half-width of 0.1 eV at 1/e of its height. The conductivity is averaged over the axes. The structure is VASP's relaxed one, with no thermal motion, so the temperature enters only by the Fermi function. Spin–orbit coupling, localisation beyond the cell, and a real sample's impurities, voids and surfaces are left out.", "known_error": "It narrowly missed our bar on 93 measured amorphous metals with under 40% of Mn, Fe and Co. It was about 10% low on average, and the root-mean-square error of the logarithm was 26% (32% among films), against 53% for one constant. By a split made afterwards, the 71 that are based on transition metals give 21% against 28%, with 83% of clearly different pairs in the right order, where our bar is 85%. All ten that measure over 300 µΩ cm came out at 0.4 to 0.7 of that. Only one of the 93 held nitrogen, and none was a boride or phosphide of an early transition metal.", "cautions": ["Some of these results are doubtful; see the notes after them."], "at_300_k_microohm_cm": 205.0, "at_other_broadenings_microohm_cm": {"0.05 eV": 208.0, "0.2 eV": 193.0, "0.4 eV": 179.0}, "notes_on_the_results": {"cautions": ["In this cell, the program found no broadening at which the conductivity is level at 300 K.", "The ten checked alloys that were calculated at over 200 µΩ cm came out at 0.5 to 1.4 of their measured values, and mostly too low."]}}, "density_of_states": {"method": "Our sums over the same levels, in r²SCAN without spin, by our plane-wave PAW DFT code, each broadened by exp(−x²/s²) with s = 0.15 eV, and counting both spins.", "known_error": "It wasn't checked against measurements. A measured Sommerfeld coefficient is larger than the bare one, by the electrons' coupling to vibrations and spins.", "at_the_fermi_level_per_ev_and_atom": 0.52}, "run_times": ["r²SCAN ground state and Kubo–Greenwood sums in our DFT code (100 atoms): 264 s on 16 vCPUs (AMD EPYC)."]}